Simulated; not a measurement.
{"formula": "C20H12Cd3N14S6", "space_group": "P-1", "property": "spin–orbit splittings at the band edges", "method": {"name": "r²SCAN with spin–orbit coupling", "program": "dft", "known_error": "In our tests on 11 semiconductors with no atom heavier than tellurium, r²SCAN's split-off energies were typically 5% under the measured ones (in Carrier and Wei, arXiv:cond-mat/0403409), while its gaps are usually too narrow, and its spin splittings have had only one test against measurement (Sakano et al., arXiv:1205.3005)."}, "notes": ["The bands, and so the gap, were made self-consistent with spin–orbit coupling, with no atom moved.", "The crystal has an inversion, which with time reversal keeps every level twofold, so no band's spins are split.", "Coordinates of k are in the reciprocal axes of the conventional cell.", "The remaining notes are on the crystal's structure and ground state.", "The gap in r²SCAN+rVV10 is typically 20 to 30% too narrow, by our tests."], "structure": {"cell": {"a": 6.865, "b": 8.427, "c": 13.747, "alpha": 86.9, "beta": 84.67, "gamma": 68.71}, "sites": [["Cd", "1a", 0, 0, 0], ["Cd", "2i", 0.1453, 0.5354, 0.6832], ["C", "2i", -0.0108, 0.7001, 0.4666], ["C", "2i", 0.1081, 0.3028, 0.1049], ["C", "2i", 0.2578, 0.8514, 0.7804], ["C", "2i", 0.2791, 0.8659, 0.1889], ["C", "2i", 0.3175, 0.9222, 0.3983], ["C", "2i", 0.3546, 0.8778, 0.4941], ["C", "2i", 0.3897, 0.3876, 0.8907], ["C", "2i", 0.4405, 0.7621, 0.2444], ["C", "2i", 0.4521, 0.7146, 0.0534], ["C", "2i", 0.5038, 0.2917, 0.5076], ["N", "2i", -0.0018, 0.6784, 0.5513], ["N", "2i", 0.047, 0.2379, 0.0472], ["N", "2i", 0.2375, 0.7519, 0.7297], ["N", "2i", 0.2872, 0.8398, 0.0942], ["N", "2i", 0.3967, 0.3639, 0.7952], ["N", "2i", 0.4342, 0.7837, 0.3443], ["N", "2i", 0.4564, 0.3493, 0.598], ["H", "2i", 0.1438, 0.9667, 0.2212], ["H", "2i", 0.2207, 0.0401, 0.3653], ["H", "2i", 0.2556, 0.49, 0.9228], ["H", "2i", 0.2885, 0.9561, 0.557], ["H", "2i", 0.4348, 0.3743, 0.4474], ["H", "2i", 0.4572, 0.6977, 0.9755], ["S", "2i", 0.0309, 0.2622, 0.6502], ["S", "2i", 0.1868, 0.4003, 0.1835], ["S", "2i", 0.283, 0.994, 0.849]], "relaxed_in": "r²SCAN+rVV10", "starting_structure": "a measured one from the Crystallography Open Database"}, "values": {"r²SCAN_gap_without_the_coupling_eV": 2.45, "r²SCAN_gap_with_the_coupling_eV": 2.45, "valence_top_at": "near k = (0.12, 0.08, 0.21)", "conduction_bottom_at": "near k = (−0.21, 0.3, 0.25)", "valence_spin_splitting_meV": 0, "valence_spin_splitting_coefficient_α_eV_Å": 0, "conduction_spin_splitting_meV": 0, "conduction_spin_splitting_coefficient_α_eV_Å": 0}, "ground_state": {"method": "r²SCAN+rVV10", "program": "dft", "energy_above_hull_meV_per_atom": 275, "magnetic_order": "none"}, "notes_on_the_results": {"notes": ["Without the coupling, neither edge is a threefold level that lies clear of the other bands, so no split-off energy is given."]}, "run_times": {"this_property": ["r²SCAN single point, 2 runs (55 atoms): 11 s (18 k-points) and 29 s (72 k-points) on 16 vCPUs (AMD EPYC).", "r²SCAN single point with band energies, 2 runs (55 atoms, 18 k-points): 35 s (bands at 74 k-points) and 42 s (bands at 95 k-points) on 16 vCPUs (AMD EPYC).", "r²SCAN+SOC single point with band energies (55 atoms, 18 k-points, with a search for the band edges over many further k-points): 41 s on 16 vCPUs (AMD EPYC).", "Together these used 42 vCPU-minutes."]}}